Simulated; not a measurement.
{"formula": "BaTe4O9", "space_group": "C2/c", "property": "point defect", "of": {"defect": "Cl on O's site", "site": ["O", "8f", 0.1128, 0.2611, 0.4349]}, "method": {"name": "HSE06 supercell at one k-point, with the atoms held where r²SCAN left them after a search in PBEsol, and corrected for its size", "program": "VASP 6.6.1, with our DFT code for the band gap and the permittivities, and pydefect 0.10.1 for the correction"}, "notes": ["Only the nearest neighbours are listed, so longer bonds may be left out.", "The remaining notes are on the crystal's structure and ground state.", "The gap in r²SCAN is typically 20 to 30% too narrow, by our tests."], "caution": "Some of these results are doubtful; see the notes after them.", "structure": {"cell": {"a": 19.693, "b": 4.55, "c": 23.294, "beta": 113.13}, "sites": [["Ba", "8f", 0.2089, 0.2174, 0.1596], ["Te", "8f", 0.0398, 0.323, 0.6528], ["Te", "8f", 0.0831, 0.348, 0.5086], ["Te", "8f", 0.1129, 0.1727, 0.2813], ["Te", "8f", 0.197, 0.0159, 0.4498], ["O", "8f", 0.0064, 0.4975, 0.0566], ["O", "8f", 0.0602, 0.2833, 0.1822], ["O", "8f", 0.0906, 0.2145, 0.746], ["O", "8f", 0.1128, 0.2611, 0.4349], ["O", "8f", 0.1261, 0.2633, 0.6412], ["O", "8f", 0.1361, 0.311, 0.0321], ["O", "8f", 0.1672, 0.0651, 0.8607], ["O", "8f", 0.203, 0.2355, 0.2763], ["O", "8f", 0.2383, 0.1782, 0.551]], "relaxed_in": "r²SCAN", "starting_structure": "a measured one from the Crystallography Open Database"}, "values": {"host_band_gap_eV": 4.3, "stable_charges": [1, -1], "transition_levels": [{"charges": "+1/-1", "above_valence_band_eV": 2.53, "below_conduction_band_eV": 1.77}]}, "ground_state": {"method": "r²SCAN", "program": "our DFT code", "energy_above_hull_meV_per_atom": 0, "magnetic_order": "none"}, "notes_on_the_results": {"notes": ["Charges from +1 to −1 were calculated, in a supercell of 112 atoms whose images lie 9.1 Å apart. There, at one mean-value k-point, away from Γ, VASP relaxed 14 defect structures with PBEsol, and then, with r²SCAN, the best at each charge that the defect held. A relaxation stops, often at its first step in the second functional, once it is predicted to gain under 4 meV more in the first or 8 meV in the second, and that gain is counted. One that runs out of steps may have up to 50 meV left. The size correction (after Kumagai and Oba) uses a static permittivity of 10 to 32 by axis. Of three sites it is on the one that is lowest at a charge of +1, by 0.16 and 0.47 eV in PBEsol. Its other charges were started only there, and on another site its levels may differ. Of the nine sites that O has, only three were calculated.", "VASP then ran HSE06 on three of the defect's structures and on the perfect cell, with the atoms held. Those are the states that were stable in r²SCAN or might become so, and the hybrid hasn't tested any other charge. The valence-band top is the perfect cell's highest level, moved by r²SCAN's step from its k-point to the true top, and the gap of 4.3 eV is HSE06's by our DFT code. These values leave out spin–orbit coupling, which narrows the ground state's gap by 0.07 eV.", "As the Fermi level rises through the gap, the defect's charge goes from +1 to −1. (+1/−1) lies 2.53 eV above the valence-band top and 1.77 eV below the conduction-band bottom. It takes more than one electron at once (negative U), and there the charge 0 lies 0.19 eV higher.", "Counting from the valence-band top, the study from r²SCAN's energies, in the same gap, has (+1/−1) at 2.42 eV.", "At a charge of +1, it has 2 Te at 2.54 to 2.79 Å and 3 O at 2.89 to 3.09 Å, where O had 2 Te at 1.91 to 2.06 Å and 3 O at 2.66 to 2.83 Å, and lies 0.4 Å off the site. At a charge of −1, it has 6 Te at 2.88 to 3.72 Å, 7 O at 2.92 to 3.50 Å and 1 Ba at 3.90 Å, where O had 2 Te at 1.91 to 2.06 Å and 5 O at 2.66 to 3.43 Å, and lies 1.9 Å off the site, and one O atom has moved 0.8 Å away from the defect's site.", "HSE06 often makes so wide a gap too narrow, by a few tenths of an eV or, in the widest, by over 2 eV, so levels may lie further from one edge or both than is given, and one just inside the true gap may be missed."], "on_the_method": {"known_error": "Twenty donors' levels were 0.13 eV from measured ones on average, but the eight deeper than 0.1 eV were 0.3 off and the worst 1.2."}}, "run_times": {"this_property": ["Our DFT code, HSE06 single point with band energies (56 atoms, 12 k-points, bands at 3 k-points): 13 min on 32 vCPUs (AMD EPYC).", "Our DFT code, r²SCAN single point with band energies (56 atoms, 40 k-points, bands at 4 k-points): 27 s on 16 vCPUs (AMD EPYC).", "Our DFT code, r²SCAN DFPT Γ-point phonons, permittivity and Born charges with their ground state (56 atoms, 12 k-points, further k-points of its own for the field's response): 5.2 min on 16 vCPUs (AMD EPYC).", "pydefect, finite-size charge corrections, 15 runs: 2 to 4 s each on 4 vCPUs, summing to 37 s.", "Its runs, timed or not, include those on the perfect crystal, and the semilocal search for the defect's structures."]}}